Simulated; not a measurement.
{"formula": "CuScO2", "space_group": "P6_3/mmc", "property": "core-level shift in X-ray photoemission", "of": {"line": "O 1s", "reference": "IrO₂, in space group 136"}, "method": {"name": "r²SCAN without spin–orbit coupling, with a core electron taken out of one atom in a supercell of 72 atoms, and the valence electrons relaxed (ΔSCF). Our own script subtracts the reference crystal's result", "program": "VASP 6.6.1, with our DFT code and pydefect 0.10.1 for a charged supercell's images", "known_error": "In our tests on 16 lines of oxides with a gap, 11 shifts were 0.4 to 1.5 eV above the measured ones, by 1.1 on average, and the others, which were Ti's and those of the narrow-gap Bi₂O₂Se, were up to 0.8 below them."}, "notes": ["The hole leaves the supercell charged. The screening part includes a correction of +0.37 eV for its periodic images, with the electrons' permittivity of 4.9 to 5.8 that our DFT code gives in r²SCAN.", "Counted from the valence band's top, as the known error's measurements of such crystals are too, a shift tells as much of that top as of the atom's charge. Counted from the Fermi level, as most spectra are, the line would lie higher by up to that top's real distance from the conduction band. The top is r²SCAN's, whose error differs between kinds of state, so a small shift between two crystals with unlike tops may be the functional's.", "A positive shift is a higher binding energy than the reference's. The initial-state part is from the level's depth in the ground state, and the screening part is positive where the hole is screened less well than in the reference. Satellites, vibrations and surfaces are left out.", "The level's depth is from the crystal's own cell, and the screening part from two runs of the supercell with the same settings, with the hole and without. There the hole's atom is a species of its own, and the others may have softer PAW files.", "The reference was calculated at its measured structure.", "The remaining notes are on the crystal's structure and ground state.", "r²SCAN binds monovalent Cu in oxides too weakly against divalent Cu and the metal, by about 0.1 eV for each Cu atom in our test against measurement. So it makes Cu₂O unstable against CuO and Cu, though the real one is stable.", "r²SCAN puts Cu's and Ag's filled d levels too high, so such a compound's gap is typically 0.8 to 1.5 eV too narrow, and can close."], "structure": {"cell": {"a": 3.216, "c": 11.351}, "sites": [["Cu", "2c", "1/3", "2/3", 0.25], ["Sc", "2a", 0, 0, 0], ["O", "4f", "1/3", "2/3", 0.0895]], "relaxed_in": "r²SCAN", "starting_structure": "a measured one from the Crystallography Open Database"}, "values": {"binding_energy_from_the_valence_band_top_eV": 529.65, "binding_energy_shift_eV": -0.35, "initial_state_part_eV": -1.76, "screening_part_eV": 1.4, "counted_from": "the valence band's top", "reference_counted_from": "the Fermi level"}, "ground_state": {"method": "r²SCAN", "program": "our DFT code", "energy_above_hull_meV_per_atom": 12, "magnetic_order": "none"}, "run_times": {"this_property": ["Our DFT code, r²SCAN DFPT permittivity and Born charges with their ground state (8 atoms, 243 k-points, 400-point k-mesh for the field's response in a reduced basis): 59 s on 16 vCPUs (Intel Xeon).", "pydefect, image-charge correction: 1 s on 4 vCPUs (Intel Xeon).", "Its runs, timed or not, include those on its reference."]}}